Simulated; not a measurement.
{"title": "A matched pair for the selective deposition of TaN: Ta(NMe₂)₅, with SiMe₃(NMe₂) as the inhibitor, on W(110) and on SiOCH", "precursor": "Ta(NMe₂)₅ [pentakis(dimethylamido)tantalum]", "inhibitor": "SiMe₃(NMe₂) [(dimethylamino)trimethylsilane]", "co-reactant": "NH₃ [ammonia]", "series": ["Selective deposition: Ta(NMe₂)₅ [pentakis(dimethylamido)tantalum], after each inhibitor, on two surfaces. The first is bare W(110), and the second is methylated amorphous SiO₂ (a model of SiOCH), with 2.8 Si–CH₃ and 1.4 OH per nm²"], "method": "Plane-wave PAW DFT, on periodic slabs. Learned potentials quenched any glass and proposed the poses and paths, and r²SCAN+rVV10 refined the lowest, so it gives the structures, bond lengths and charges. The other functionals' energies are single points on those structures, with hybrids only where the slab has a gap. A lower pose or path may exist, and only a few sorts of first reaction were searched. On a layer those were up to three sorts at what is left of the surface, and one attack on the inhibitor.", "known_errors": "Such calculations failed our test of whether they predict a measured selectivity. A kinetic rule, which we fixed beforehand, turned their energies into a call of growth on one surface, on the other, or with no selectivity. It was right for 22 of 50 published cases (44%), where always saying “no selectivity” is right for 25. Of the 25 selective cases it got 6 and had 3 backwards, and it called 9 of the other 25 selective. Where all the functionals agreed it was right for 19 of 38. On 24 further cases it got 11, as does that same guess. This tests the slabs, the energies and that rule together, and says nothing of any one energy's accuracy. The simpler comparisons of rates that are given here weren't tested themselves, and neither they nor the methods' agreement should be read as a forecast of whether or where a film grows. Each surface is one small, ideal patch, which is taken to stay as it is. A rate is that of the most reactive site that was found, however scarce, so a face with few such sites can seem as reactive as one with many. Steps, grain boundaries, dirt, later reactions, the precursor's decomposition in the gas and the growth of nuclei are left out, so a ratio of first steps' rates isn't a film's selectivity. This method's transition states missed our check against measurements: r²SCAN+rVV10 put 18 of 19, mostly of small molecules on silicon and metals, lower against the gas than experiments do, and was off by 0.38 eV on average (76% of their mean size, or 3.7 decades in a rate at 250 °C), and rev-vdW-DF2 by 0.30 eV (59%). A second check judged r²SCAN+rVV10's mean errors by pass marks that we fixed beforehand. Its measurements are mostly of small molecules, and its desorptions mostly of weakly bound ones, near 200 K. The 55 free-energy barriers to desorption from metals were 22% off, mostly too high, which passes, but is no better than guessing one value for all (rev-vdW-DF2 was 30% off, mostly too low, and misses). Without Au and Ag r²SCAN+rVV10's error is 32%, which would miss. The 31 on bare oxides and graphite were 18% off, which passes (rev-vdW-DF2 was 29% off, and misses). The 20 prefactors of desorption were 1.5 decades off, mostly too high, which only just passes, but is no better than guessing one value for all. The 16 free-energy barriers to a first reaction on metals were 26% off, mostly too low, which misses (rev-vdW-DF2 was 26% off, mostly too low, and misses). The 14 free-energy barriers to a layer's decomposition on metals were 51% off, mostly too high, which misses, and is no better than guessing one value for all (rev-vdW-DF2 was 50% off, and misses). The worst was four times too high, in a perfect layer that left its fragments no free site, and 3 more layers gave no value. The 10 chances that a precursor reacts at a collision were 4.2 decades off, too high in 8, which misses, and is no better than guessing one value for all (rev-vdW-DF2 was 4.0 decades off, too high in 8, and misses). About half of those references are our estimates from the dose that saturates a face, whereas the calculation is for its best site. The 12 chances that H₂ or CH₄ reacts at a collision with a metal were 1.6 decades off, too high in 12, which passes (rev-vdW-DF2 was 1.0 decades off, too high in 10, and passes). The 43 full layers' densities were 27% off, which misses. On metals the outcome was right for 42 of 43 molecules that react on heating, and 18 of 27 that leave whole, which misses. Another 5 of its slowest cases hadn't ended. No rate was checked for a precursor of Mo, Ru or Hf, on a native oxide, or for any precursor on a layer. The SiOCH slab may not be in its lowest form. ", "definitions": "Energies are electronic ones, in eV, with no zero-point term. A binding energy, a top and a reaction energy count from the surface and the molecule apart, and are negative where they lie lower. A reaction's top is its highest saddle, or what stands in for one, and its products may lie higher still. Its barrier is that top above the whole molecule's bound state, as it's given. No barrier was searched between that state and the gas or a path's start, so the desorption barrier is taken as the binding's size. A reaction's values are those of the site where its path was followed, and its product may lie lower at another. A table of the fastest reaction's rates takes each method's own fastest at each temperature. But on a layer each reaction's way in from the gas was followed too, and gives the top where it's the harder step. A layer's loss counts from the intact layer, with any co-reactant apart. It's that of one of the better-held molecules, so a weaker one may go sooner, and the last ones later. A method that has no value for it is given r²SCAN+rVV10's in the fates. Those and the uptakes are a freshly dosed layer's, before any co-reactant. A star marks what is bound to the surface, and ·H a molecule or ligand that has taken up a hydrogen.", "rates": {"about": "Rates are by transition-state theory, from each named method's energies on r²SCAN+rVV10's structures, with a value for each temperature. The spread is the range of the methods' logarithms. rev-vdW-DF2 and optB88-vdW are close kin, so their agreement shows little. Gases are ideal, with their translation, rigid rotation, symmetry number and spin. Calculated vibrations are r²SCAN+rVV10's harmonic ones, of the whole molecule and of the surface's light atoms that it engages. A small imaginary one counts as real, and any under 50 cm⁻¹ is raised to that. Estimated vibrations come from a rule of ours, which turns a gas's rigid motions into soft vibrations and is fitted to calculated ones, so their prefactors are only typical ones. On 919 calculated states, most of them outside that fit, it misses the free energy's thermal part by 12% on average (about 13-fold in a rate at 280 °C), and by far more with bulky ligands, so it's shifted to match a like calculated state where there is one. For a bulky precursor that is bonded or reacting on an insulator's layer, that shift instead comes from fits of ours to how tightly its structure is held, made on about 4,000 calculated states. With each face left out in turn, they miss those states' thermal part by 5% on average (about threefold in a rate at 250 °C). They're less sure in the most crowded states, and at a top that is no saddle. On a conductor's layer the same fits are used, and are less sure, since they were made on insulators. They're corrected there by half of their mean miss on the clean face, for that precursor or else for others. Every site is taken to cover 0.2 nm², to match the calculated one, to ignore its neighbours and to trap each molecule that strikes it while it's empty. Desorption follows from that by detailed balance. “At once” marks a constant over kT/h, about 10¹³ s⁻¹, where this theory fails and no spread is given. A reaction's rate is how fast an unreacted site is converted for good, if that were its only reaction. A product can fall back until its by-product leaves, or until a further step uses it up, which is assumed to take a second. Only the time that a site spends unreacted is counted, so a rate can exceed that step's. A layer's group that leaves as a molecule counts as lost only once it's in the gas. An H atom that splits off an arriving molecule on a metal is assumed not to return. The rate includes the wait for a molecule, so it can't exceed the collisions, and methods that all reach that limit may still differ on the barrier. Tunnelling, other conformers and a weakly bound molecule's free gliding are left out, so the spread isn't the whole error. These are single steps on an ideal face, and not rates of growth.", "celsius": [150, 250, 350], "pressures_Pa": {"precursor": 10, "inhibitor": 100, "co-reactant": 100}}, "surfaces": {"W(110)": {"is": "bare W(110)", "work_function_eV": {"r²SCAN+rVV10": 4.99}}, "SiOCH": {"is": "methylated amorphous SiO₂ (a model of SiOCH), with 2.8 Si–CH₃ and 1.4 OH per nm²", "note": "This is one patch of 1.5 nm² of one glass, whose sites differ from each other and from other patches'. It has strained small rings, and hollows about 5 Å deep. Its methyls are all on top, where a real low-k film also has them inside, and often pores.", "slab's_band_edges_from_the_vacuum_eV": {"r²SCAN+rVV10": {"highest_filled": -7.73, "lowest_empty": -1.43}, "HSE06-D3(BJ)": {"highest_filled": -8.57, "lowest_empty": -1.24}}}}, "precursor_on_the_clean_surfaces": {"W(110)": {"cell": "1.13 nm², 64 atoms before the gas, 3×3 k-points and 510 eV", "doubts": ["Some of these results are doubtful; see the notes after them."], "whole_molecule": {"held_by": "3 bonds between its N and the face's W, 3 bonds between its Ta and the face's W and 1 bond between its C and the face's W", "shortest_distances_Å": {"its N to the face's W": 2.2, "its Ta to the face's W": 2.96, "its C to the face's W": 2.66}, "its_most_stretched_bond": "Ta–N, by 24%", "bader_charge_of_the_bound_molecule_e": -0.85, "binding_energy_eV": {"r²SCAN+rVV10": -2.64, "rev-vdW-DF2": -2.05, "optB88-vdW": -1.92, "spread": "0.72 eV (27%)"}, "vibrations": "calculated", "desorption": {"log10_prefactor_per_second_at_250_C": 22.4, "log10_rate_constant_per_second": {"r²SCAN+rVV10": [-9.5, -3.4, 0.8], "rev-vdW-DF2": [-2.5, 2.3, 5.5], "optB88-vdW": [-0.9, 3.6, 6.6], "spread": [8.6, 7.0, 5.8]}}}, "fastest_reaction_by_r²SCAN+rVV10_at_250_C": {"equation": "Ta(NMe₂)₅ → Ta(NMe₂)₄* + NMe₂*", "doubts": ["Some of these results are doubtful; see the notes after them."], "sort": "scission of its Ta–NMe₂ bond", "lengths_at_its_top_Å": {"Ta–N, parting": 2.6}, "bader_charge_of_the_gas's_atoms_at_its_end_e": -0.93, "reaction_energy_eV": {"r²SCAN+rVV10": -4.32, "rev-vdW-DF2": -3.7, "optB88-vdW": -3.63, "spread": "0.69 eV (16%)"}, "vibrations": "calculated", "log10_prefactor_per_second_at_250_C": 12.4, "notes_on_the_results": {"doubts": ["Its reaction energy is that of a lower form of the product, to which no way was calculated."]}}, "other_reactions": [{"equation": "Ta(NMe₂)₅ → C₁₀H₂₉N₅Ta* + H*, by C–H scission", "doubts": ["Some of these results are doubtful; see the notes after them."], "r²SCAN+rVV10": {"reaction_energy_eV": -4.2}, "notes_on_the_results": {"doubts": ["No path was found.", "Its reaction energy is that of a lower form of the product, to which no way was calculated."]}}], "notes_on_the_results": {"doubts": ["The bound molecule has a bond far longer than in the gas (Ta–N, by 24%), so it's only loosely called whole."]}}, "SiOCH": {"cell": "1.45 nm², 109 atoms before the gas, 1×1 k-points and 540 eV", "whole_molecule": {"held_by": "1 hydrogen bond between its N and the face's H", "shortest_distances_Å": {"its N to the face's H": 1.73}, "bader_charge_of_the_bound_molecule_e": 0.07, "binding_energy_eV": {"r²SCAN+rVV10": -0.96, "rev-vdW-DF2": -0.87, "optB88-vdW": -1.21, "HSE06-D3(BJ)": -1.04, "ωB97M-V": -0.99, "spread": "0.34 eV (35%)"}, "vibrations": "calculated", "desorption": {"log10_prefactor_per_second_at_250_C": 19.6, "log10_rate_constant_per_second": {"r²SCAN+rVV10": [9.5, 11.4, 12.8], "rev-vdW-DF2": [10.6, 12.3, "at once"], "optB88-vdW": [6.5, 9.0, 10.7], "HSE06-D3(BJ)": [8.6, 10.7, 12.1], "ωB97M-V": [9.2, 11.2, 12.5], "spread": [4.1, 3.3, null]}}}, "fastest_reaction_by_r²SCAN+rVV10_at_250_C": {"equation": "O–H* + Ta(NMe₂)₅ → O–Ta(NMe₂)₄* + HNMe₂", "sort": "exchange of its NMe₂ with the face's O–H", "lengths_at_its_top_Å": {"O–H, parting": 1.16, "H–N, forming": 1.33, "Ta–O, forming": 3.36}, "reaction_energy_with_the_by_product_in_the_gas_eV": {"r²SCAN+rVV10": -1.38, "rev-vdW-DF2": -1.3, "optB88-vdW": -1.61, "HSE06-D3(BJ)": -1.58, "ωB97M-V": -1.5, "spread": "0.31 eV (22%)"}, "desorption_barrier_of_the_by_product_eV": {"r²SCAN+rVV10": 0.32, "rev-vdW-DF2": 0.19, "optB88-vdW": 0.34, "HSE06-D3(BJ)": 0.18, "ωB97M-V": 0.4, "spread": "0.22 eV (69%)"}, "vibrations": "calculated"}}}, "inhibitor_on_the_clean_surfaces": {"W(110)": {"cell": "1.13 nm², 64 atoms before the gas, 3×3 k-points and 510 eV", "whole_molecule": {"held_by": "1 bond between its N and the face's W", "shortest_distances_Å": {"its N to the face's W": 2.41}, "its_most_stretched_bond": "Si–N, by 6%", "bader_charge_of_the_bound_molecule_e": -0.08, "binding_energy_eV": {"r²SCAN+rVV10": -1.38, "rev-vdW-DF2": -1.11, "optB88-vdW": -1.14, "spread": "0.27 eV (20%)"}, "vibrations": "calculated", "desorption": {"log10_prefactor_per_second_at_250_C": 19.1, "log10_rate_constant_per_second": {"r²SCAN+rVV10": [3.1, 6.2, 8.3], "rev-vdW-DF2": [6.4, 8.8, 10.5], "optB88-vdW": [6.1, 8.6, 10.2], "spread": [3.3, 2.6, 2.2]}}}, "fastest_reaction_by_r²SCAN+rVV10_at_250_C": {"equation": "SiMe₃(NMe₂) → C₅H₁₄NSi* + H*, by C–H scission", "doubts": ["Some of these results are doubtful; see the notes after them."], "sort": "scission of one of its C–H bonds", "lengths_at_its_top_Å": {"C–H, parting": 1.39}, "bader_charge_of_the_gas's_atoms_at_its_end_e": -1.13, "reaction_energy_eV": {"r²SCAN+rVV10": -2.61, "rev-vdW-DF2": -2.16, "optB88-vdW": -2.03, "spread": "0.58 eV (22%)"}, "vibrations": "calculated", "log10_prefactor_per_second_at_250_C": 12.1, "notes_on_the_results": {"doubts": ["Its reaction energy is that of a lower form of the product, to which no way was calculated."]}}, "other_reactions": [{"equation": "SiMe₃(NMe₂) → SiMe₃* + NMe₂*", "doubts": ["Some of these results are doubtful; see the notes after them."], "r²SCAN+rVV10": {"reaction_energy_eV": -2.57}, "notes_on_the_results": {"doubts": ["No path was found.", "On its path the molecule comes near its periodic image, so the values include that contact."]}}]}, "SiOCH": {"cell": "1.45 nm², 109 atoms before the gas, 1×1 k-points and 540 eV", "whole_molecule": {"held_by": "1 hydrogen bond between its N and the face's H", "shortest_distances_Å": {"its N to the face's H": 1.68}, "bader_charge_of_the_bound_molecule_e": 0.08, "binding_energy_eV": {"r²SCAN+rVV10": -0.84, "rev-vdW-DF2": -0.79, "optB88-vdW": -0.98, "HSE06-D3(BJ)": -0.88, "ωB97M-V": -0.82, "spread": "0.19 eV (23%)"}, "vibrations": "calculated", "desorption": {"log10_prefactor_per_second_at_250_C": 18.2, "log10_rate_constant_per_second": {"r²SCAN+rVV10": [9.3, 11.0, 12.2], "rev-vdW-DF2": [9.9, 11.5, 12.6], "optB88-vdW": [7.6, 9.7, 11.0], "HSE06-D3(BJ)": [8.8, 10.6, 11.8], "ωB97M-V": [9.5, 11.2, 12.3], "spread": [2.3, 1.8, 1.6]}}}, "fastest_reaction_by_r²SCAN+rVV10_at_250_C": {"equation": "O–H* + SiMe₃(NMe₂) → O–SiMe₃* + HNMe₂", "sort": "exchange of its NMe₂ with the face's O–H", "lengths_at_its_top_Å": {"O–H, parting": 1.65, "H–N, forming": 1.05, "Si–O, forming": 2.31}, "reaction_energy_with_the_by_product_in_the_gas_eV": {"r²SCAN+rVV10": -1.0, "rev-vdW-DF2": -0.93, "optB88-vdW": -1.06, "HSE06-D3(BJ)": -1.07, "ωB97M-V": -1.02, "spread": "0.14 eV (14%)"}, "desorption_barrier_of_the_by_product_eV": {"r²SCAN+rVV10": 0.41, "rev-vdW-DF2": 0.4, "optB88-vdW": 0.57, "HSE06-D3(BJ)": 0.46, "ωB97M-V": 0.45, "spread": "0.17 eV (41%)"}, "vibrations": "calculated", "log10_prefactor_per_second_at_250_C": 11.9}}}, "inhibitor_layers": {"W(110)": {"form": "a layer of SiC₅H₁₄N from SiMe₃(NMe₂), held by C–W and N–W bonds (SiMe₃(NMe₂) → SiC₅H₁₄N* + ½ H₂)", "molecules_in_the_cell": 3, "molecules_per_nm2": 2.0, "height_Å": 5.4, "bonds_to_the_face": {"Si–W": {"for_each_molecule": 0.3, "mean_Å": 3.18}, "C–W": {"for_each_molecule": 2.3, "mean_Å": 2.36}, "N–W": {"for_each_molecule": 1.0, "mean_Å": 2.4}}, "share_of_the_face_hidden_from_above": 0.84, "widest_opening_from_above_Å": 1.4, "widest_opening_with_one_missing_Å": 7.0, "energy_of_adding_the_first_eV": {"r²SCAN+rVV10": -1.63, "rev-vdW-DF2": -1.39, "optB88-vdW": -1.34, "spread": "0.29 eV (18%)"}, "loss_by_heat": {"equation": "C₅H₁₄NSi* → CH₂* + C₄H₁₂NSi*", "doubts": ["Only the scission of one of each molecule's Si–C bonds was searched. Its other bonds may part far sooner.", "Some of these results are doubtful; see the notes after them."], "reaction_energy_eV": {"r²SCAN+rVV10": -0.3, "rev-vdW-DF2": -0.24, "optB88-vdW": -0.12, "spread": "0.18 eV (60%)"}, "vibrations": "calculated and estimated", "log10_rate_of_crossing_its_top_per_molecule_per_second": {"r²SCAN+rVV10": [10.7, 11.0, 11.3], "rev-vdW-DF2": [10.5, 10.9, 11.1], "optB88-vdW": [9.7, 10.2, 10.6], "spread": [1.0, 0.8, 0.7]}, "notes_on_the_results": {"doubts": ["By r²SCAN+rVV10 at 250 °C its product mostly falls back, so its rate of crossing is an upper limit on its decomposing by this path.", "In C₅H₁₄NSi* → CH₂* + C₄H₁₂NSi* nothing was followed to the gas. Its products lie where the path ended, which may be far above their lowest places. So the molecule may decompose nearly as fast as it crosses that top."]}}, "loss_by_NH₃": {"equation": "C₅H₁₄NSi* + NH₃ → SiMe₃(NMe₂) + NH₂*", "doubts": ["Some of these results are doubtful; see the notes after them."], "reaction_energy_with_the_by_product_in_the_gas_eV": {"r²SCAN+rVV10": 0.1, "rev-vdW-DF2": 0.0, "optB88-vdW": 0.05, "spread": "0.10 eV (100%)"}, "vibrations": "calculated", "log10_rate_per_molecule_per_second": {"r²SCAN+rVV10": [-6.5, -5.1, -4.0], "rev-vdW-DF2": [-7.6, -5.9, -4.7], "optB88-vdW": [-8.1, -6.3, -5.1], "spread": [1.6, 1.2, 1.1]}, "notes_on_the_results": {"doubts": ["This is of NH₃'s binding. The face has rearranged under the bound molecule, in that 1 of its W–N bonds parted. The binding includes that, and no barrier to it was searched for.", "The layer is crowded, in that its weakest molecule gains 0.3 eV less than a lone one in r²SCAN+rVV10. Any one molecule's loss can relieve that, so a fast loss may only thin the layer."]}}}, "SiOCH": {"form": "a layer of SiC₃H₉ from SiMe₃(NMe₂), held by Si–O bonds, in place of some of the face's H (SiMe₃(NMe₂) + H* → SiC₃H₉* + C₂H₇N)", "doubts": ["Some of these results are doubtful; see the notes after them."], "molecules_in_the_cell": 1, "molecules_per_nm2": 0.7, "height_Å": 3.1, "bonds_to_the_face": {"Si–O": {"for_each_molecule": 1.0, "mean_Å": 1.65}}, "share_of_the_face_hidden_from_above": 0.2, "widest_opening_from_above_Å": 10.4, "face's_protons_left_in_the_cell": {"O–H": 1}, "energy_of_adding_the_first_eV": {"r²SCAN+rVV10": -1.0, "rev-vdW-DF2": -0.94, "optB88-vdW": -1.09, "HSE06-D3(BJ)": -1.1, "ωB97M-V": -1.03, "spread": "0.16 eV (16%)"}, "loss_by_NH₃": {"equation": "C₃H₉Si* + NH₃ → C₃H₁₁NSi + H*", "reaction_energy_with_the_by_product_in_the_gas_eV": {"r²SCAN+rVV10": 1.0, "rev-vdW-DF2": 0.96, "optB88-vdW": 1.12, "HSE06-D3(BJ)": 1.1, "ωB97M-V": 1.04, "spread": "0.16 eV (16%)"}, "vibrations": "calculated", "log10_rate_per_molecule_per_second": {"r²SCAN+rVV10": [-12.1, -9.6, -7.8], "rev-vdW-DF2": [-11.5, -9.1, -7.4], "optB88-vdW": [-11.2, -8.8, -7.2], "HSE06-D3(BJ)": [-13.0, -10.2, -8.4], "ωB97M-V": [-12.5, -9.9, -8.1], "spread": [1.8, 1.4, 1.2]}}, "notes_on_the_results": {"doubts": ["The layer that we call full hides 20% of the face, not counting the face's own groups, and has an opening 10.4 Å wide. One more molecule can be added, and only our criterion on its energy stops the layer there."]}}}, "precursor_on_a_full_layer": {"W(110)": {"note": "These take the layer as given, though r²SCAN+rVV10 doesn't show it to stay at 150 or 250 or 350 °C.", "cell": "1.48 nm², with 147 atoms in the slab and its layer, 2×2 k-points and a cutoff of 510 eV", "not_searched": ["The clean face's reaction Ta(NMe₂)₅ → C₁₀H₂₉N₅Ta* + H*, by C–H scission wasn't searched here."], "whole_molecule": {"held_by": "no bond or hydrogen bond, going by distances", "shortest_distances_Å": {"its H to an inhibitor's H": 2.12}, "height_of_its_Ta_above_the_undisturbed_layer's_highest_heavy_atom_Å": 3.1, "bader_charge_of_the_bound_molecule_e": 0.0, "binding_energy_eV": {"r²SCAN+rVV10": -0.63, "rev-vdW-DF2": -0.54, "optB88-vdW": -0.85, "spread": "0.31 eV (49%)"}, "vibrations": "estimated", "desorption": {"log10_rate_constant_per_second": {"r²SCAN+rVV10": ["at once", "at once", "at once"], "rev-vdW-DF2": ["at once", "at once", "at once"], "optB88-vdW": [10.8, 12.5, "at once"]}}}, "fastest_reaction_by_r²SCAN+rVV10_at_250_C": {"equation": "Ta(NMe₂)₅ → Ta(NMe₂)₄* + NMe₂*", "doubts": ["Some of these results are doubtful; see the notes after them."], "sort": "scission of its Ta–NMe₂ bond", "lengths_at_its_top_Å": {"Ta–N, parting": 2.96}, "reaction_energy_eV": {"r²SCAN+rVV10": 0.6, "rev-vdW-DF2": 0.78, "optB88-vdW": 0.36, "spread": "0.42 eV (70%)"}, "vibrations": "estimated", "log10_prefactor_per_second_at_250_C": 11.7, "notes_on_the_results": {"doubts": ["Its product has a TaC₈H₂₄N₄ with no bond to the face or the layer. Whether that would stay wasn't calculated.", "The search moved inhibitors by up to 1.7 Å across the face, and the energies include that. No barrier to those moves was calculated, so the layer may block more than this shows."]}}}, "SiOCH": {"cell": "1.45 nm², with 121 atoms in the slab and its layer, 1×1 k-points and a cutoff of 540 eV", "whole_molecule": {"held_by": "no bond or hydrogen bond, going by distances", "shortest_distances_Å": {"its H to the face's Si": 2.78}, "height_of_its_Ta_above_the_undisturbed_layer's_highest_heavy_atom_Å": 0.4, "bader_charge_of_the_bound_molecule_e": 0.02, "binding_energy_eV": {"r²SCAN+rVV10": -0.79, "rev-vdW-DF2": -0.69, "optB88-vdW": -1.11, "HSE06-D3(BJ)": -0.9, "ωB97M-V": -0.93, "spread": "0.42 eV (53%)"}, "vibrations": "estimated", "desorption": {"log10_rate_constant_per_second": {"r²SCAN+rVV10": [11.5, "at once", "at once"], "rev-vdW-DF2": [12.7, "at once", "at once"], "optB88-vdW": [7.7, 10.0, 11.5], "HSE06-D3(BJ)": [10.2, 12.0, "at once"], "ωB97M-V": [9.9, 11.8, 13.0], "spread": [5.0, null, null]}}}, "fastest_reaction_by_r²SCAN+rVV10_at_250_C": {"equation": "O–H* + Ta(NMe₂)₅ → O–Ta(NMe₂)₄* + HNMe₂", "sort": "exchange of its NMe₂ with the face's O–H", "lengths_at_its_top_Å": {"O–H, parting": 1.15, "H–N, forming": 1.37, "Ta–O, forming": 3.19}, "reaction_energy_with_the_by_product_in_the_gas_eV": {"r²SCAN+rVV10": -0.57, "rev-vdW-DF2": -0.48, "optB88-vdW": -0.85, "HSE06-D3(BJ)": -0.73, "ωB97M-V": -0.72, "spread": "0.37 eV (65%)"}, "desorption_barrier_of_the_by_product_eV": {"r²SCAN+rVV10": 0.5, "rev-vdW-DF2": 0.33, "optB88-vdW": 0.49, "HSE06-D3(BJ)": 0.34, "ωB97M-V": 0.59, "spread": "0.26 eV (52%)"}, "vibrations": "calculated and estimated", "log10_prefactor_per_second_at_250_C": 13.8}}}, "precursor_on_a_layer_with_one_molecule_missing": {"W(110)": {"note": "These take the layer as given, though r²SCAN+rVV10 doesn't show it to stay at 150 or 250 or 350 °C.", "cell": "1.48 nm², with 126 atoms in the slab and its layer, 2×2 k-points and a cutoff of 510 eV", "not_searched": ["No further reaction was searched, since in the learned potential the precursor reacts freely with the face itself."], "whole_molecule": {"held_by": "no bond or hydrogen bond, going by distances", "shortest_distances_Å": {"its H to the face's W": 2.27}, "height_of_its_Ta_above_the_undisturbed_layer's_highest_heavy_atom_Å": 0.6, "bader_charge_of_the_bound_molecule_e": -0.06, "binding_energy_eV": {"r²SCAN+rVV10": -1.33, "rev-vdW-DF2": -1.14, "optB88-vdW": -1.49, "spread": "0.35 eV (26%)"}, "vibrations": "estimated", "desorption": {"log10_prefactor_per_second_at_250_C": 19.6, "log10_rate_constant_per_second": {"r²SCAN+rVV10": [5.1, 7.9, 9.8], "rev-vdW-DF2": [7.4, 9.8, 11.3], "optB88-vdW": [3.2, 6.4, 8.5], "spread": [4.2, 3.4, 2.8]}}}}, "SiOCH": "The cell holds one molecule, so this is the clean surface."}, "comparison": {"about": "These are calculated steps on ideal slabs, and no forecast of whether or where a film grows, even where the methods agree. A rule that we built on such steps called 22 of 50 published cases of selective deposition rightly (44%), where always saying “no selectivity” gets 25. What follows comes from the same states as the rates above. The precursor's uptake is how often an empty site gains it for at least a second. Where the bound molecule stays that long, every collision is assumed to count, less any that a calculated saddle before that state turns back. Otherwise it's the collisions times the chance of its likeliest reaction that leaves its central atom there. It has a range where a product can fall back or carry that atom off, or where the whole molecule, if it ignored its neighbours, would fill most sites but leaves within a second, as the further step that uses that state up takes a second or no time. Where r²SCAN+rVV10 has a by-product leave within that second, its calculated exit is the further step, and gives no range. By our own criterion the inhibitor stays where a lone molecule takes the layer's form within 100 s at 100 Pa, and then can't return to the gas within a second. A form that loses an H to a metal, or an acidic one to a bare metallic nitride's N or a metal's adsorbed O (whose hop to the metal is assumed), stays instead unless it's over 0.2 eV uphill in free energy, with that H adsorbed or gone as H₂ at 0.1 Pa, and always where we lack the H's energy. The layer is then taken to be complete, unless heat removes one of its molecules, or takes one over the top of a scission on a metal (other than a β hydrogen's), within a second, which may only thin it, and the precursor then has no rate. Nor has it where a form that wouldn't last crosses such a top, or loses one of two fragments other than H, sooner than it returns to the gas. Otherwise, where no form stays the surface is taken to be clean, though a few molecules may still break there, and where only another form does, whose layer wasn't calculated, the precursor has no rate. A layer is full by our own cut-off on what a further molecule gains, and a missing molecule's site is as it was before the inhibitor came. Further bonds, cross-links and reactions of a molecule's leftover ligands are left out, and only a few sorts of loss were searched. A form that has given off a by-product is assumed not to return, though on a hydroxylated oxide it might, by taking a neighbouring OH's proton.", "the_inhibitor's_fate": {"W(110)": {"note": "These leave out a possible way of decomposing, which wasn't searched.", "r²SCAN+rVV10": ["thins or decomposes", "thins or decomposes", "thins or decomposes"], "rev-vdW-DF2": ["thins or decomposes", "thins or decomposes", "thins or decomposes"], "optB88-vdW": ["thins or decomposes", "thins or decomposes", "thins or decomposes"]}, "SiOCH": {"note": "These leave out its decomposition, which has no calculated rate.", "r²SCAN+rVV10": ["stays", "stays", "stays"], "rev-vdW-DF2": ["stays", "stays", "stays"], "optB88-vdW": ["stays", "stays", "stays"], "HSE06-D3(BJ)": ["stays", "stays", "stays"], "ωB97M-V": ["stays", "stays", "stays"]}}, "log10_of_the_precursor's_uptake_on_W(110)_over_that_on_SiOCH": {"without the inhibitor": {"r²SCAN+rVV10": [0.0, 0.0, 0.0], "rev-vdW-DF2": [0.0, 0.0, 0.1], "optB88-vdW": [0.0, 0.0, 0.0], "spread": [0.0, 0.0, 0.1]}}, "at_250_C": {"the inhibitor": "By r²SCAN+rVV10, on W(110) the inhibitor thins or decomposes, and on SiOCH it stays. On W(110) heat breaks up a better-held molecule of the layer in very roughly 10^-11 s (C₅H₁₄NSi* → CH₂* + C₄H₁₂NSi*, -0.3 eV), though its fragments may rejoin. What that leaves can differ from the calculated gap. On SiOCH one more molecule would still lower the free energy, by about 0.4 eV, so a real layer may be denser, and may block better. On SiOCH the layer that we call full hides only 20% of the face, not counting any groups of the face's own. On SiOCH no rate is given for the layer's loss by heat.", "without the inhibitor": "By r²SCAN+rVV10, on W(110) the precursor binds by 2.6 eV and stays, and is assumed to be taken up at every collision, which is an upper limit, as any barrier on its way in is left out. On W(110) its bound state already has a bond far longer than in the gas, and so is partly reacted. On SiOCH the precursor is taken up by reacting (O–H* + Ta(NMe₂)₅ → O–Ta(NMe₂)₄* + HNMe₂), at about 10^4 s⁻¹. Its calculated uptake is within tenfold on the two by all 3 methods. It's over 1 s⁻¹ on both by all 3 methods."}}, "run_times": {"about": "Measured hours of all the calculations that this pair draws on, most of which other records share. A card is a GPU.", "programs": ["dft", "dft", "PET-MAD-S 1.6.0", "dft-python", "simple-dftd3 1.7"], "r²SCAN+rVV10": {"core_hours": 2154.48}, "rev-vdW-DF2": {"core_hours": 152.78}, "optB88-vdW": {"core_hours": 165.6}, "HSE06-D3(BJ)": {"core_hours": 20.38, "card_hours": 0.09}, "ωB97M-V": {"core_hours": 63.37, "card_hours": 0.16}, "searches, and other runs": {"core_hours": 551.75, "card_hours": 0.18}}}